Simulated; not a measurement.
{"formula": "Cs2U3(HPO3)4(PO4)2", "space_group": "C2/m", "property": "refractive index and optical absorption", "method": {"name": "r²SCAN+U by independent particles, moved to HSE06's gap, without excitons, local fields, phonons or spin–orbit coupling", "program": "dft", "known_error": "We have no test on magnets, and in our tests on 54 other crystals with direct gaps over 1.2 eV, it missed the refractive index measured below the gap by 3% on average."}, "notes": ["Spin–orbit coupling, which is left out, splits a partly filled f shell, and may change the gap and this spectrum markedly.", "The onsets share the error of HSE06's gap. We have no test on such magnets, and in our tests on four magnetic dioxides of actinides HSE06 missed the measured gap by 0.3 eV on average.", "Coordinates of k are in the reciprocal axes of the conventional cell.", "The remaining notes are on the crystal's structure and ground state.", "The ground state's moments on uranium are the spins alone, without the orbital moments that spin–orbit coupling brings. The real moments on uranium, and their order, may be quite different, or they may vanish.", "In our tests on UO₂, CeO₂ and CeF₃, the gap in r²SCAN+U was about 1 to 3 eV too narrow (against the measured gaps in Chen and Kaltsoyannis, J. Phys. Chem. C 126, 11426, 2022; Lukens et al., Chemical Science, 2023; and Itoh et al., Journal of Luminescence, 2009).", "With spin–orbit coupling a gap in r²SCAN+U is usually too narrow, so it needn't be nearer the real one than the gap without.", "r²SCAN+U can choose the wrong magnetic order, or give one to a crystal that really has none."], "caution": "The crystal's structure or ground state is in some doubt; see the notes after the results.", "values": {"refractive_index_at_long_wavelengths": 1.65, "electronic_permittivity": 2.74, "refractive_index_at_589_nm": 1.67, "refractive_index_at_589_nm_by_polarisation": {"at 21° from c": 1.65, "at 12° from a": 1.68, "along b": 1.69}, "birefringence_at_long_wavelengths": 0.031, "birefringence_at_589_nm": 0.035, "abbe_number": 48, "onset_of_direct_absorption_at_1_per_μm_eV": 3.51, "onset_above_band_gap_eV": 0.13, "onset_of_direct_absorption_at_10_per_μm_eV": 6.22, "direct_absorption_at_589_nm_per_μm": 0, "efficiency_of_an_ideal_solar_cell_0.5_μm_thick_by_direct_absorption_percent": 0.7}, "structure": {"cell": {"a": 25.889, "b": 5.639, "c": 7.663, "beta": 99.49}, "sites": [["Cs", "4i", 0.1697, 0, 0.079], ["U", "2a", 0, 0, 0], ["U", "4i", 0.3206, 0, 0.4257], ["H", "4i", 0.0561, 0, 0.5854], ["H", "4i", 0.4632, 0, 0.345], ["P", "4i", 0.0853, 0, 0.4467], ["P", "4i", 0.2438, 0, 0.6875], ["P", "4i", 0.4314, 0, 0.178], ["O", "4i", 0.0453, 0, 0.2752], ["O", "4i", 0.2296, 0, 0.4837], ["O", "4i", 0.3038, 0, 0.7267], ["O", "4i", 0.3747, 0, 0.2021], ["O", "8j", 0.0541, 0.2762, 0.9174], ["O", "8j", 0.1181, 0.2247, 0.4622], ["O", "8j", 0.2201, 0.2213, 0.7636]], "relaxed_in": "r²SCAN+U (U = 1 eV on uranium)", "starting_structure": "a measured one from the Crystallography Open Database"}, "ground_state": {"method": "r²SCAN+U", "program": "dft", "energy_above_hull_meV_per_atom": 0, "magnetic_order": "ferromagnetic", "kind_of_order_is_decided_in_this_method": false}, "notes_on_the_results": {"notes": ["Every transition is moved up by 1.47 eV, which makes the least direct gap 3.41 eV, as in HSE06. The band gap in HSE06 is 3.38 eV, and without phonons nothing is absorbed between the two.", "The transition across r²SCAN+U's least direct gap, at the zone-boundary point k = (0.5, 0.5, −0.5), is forbidden or nearly so: its Kane energy 2|p|²/m is under 0.01 eV. No transition at that point up to 3.0 eV higher has a mean Kane energy of 1 eV.", "Some polarisation reaches 1 per μm at 3.48 eV, and each has done so by 4.60 eV. But they don't all reach it at once until 5.47 eV.", "Up to 10 eV, the mean ε₂, smoothed, has a peak of 1.2 at 6.7 eV.", "In a magnet one shift for all transitions is crude, and those within an ion's own shell, which colour many such crystals, are missing. With uranium, spin–orbit coupling could lower the edge by anything from almost nothing to about 1.2 eV, depending on which states form it. If p, d or f levels of uranium form a band edge, spin–orbit coupling mixes them, which can brighten a weak or forbidden transition, though not one that parity forbids, and can shrink the spread between polarisations. r²SCAN+U misplaces the f levels of uranium, so the transitions from or to them are unreliable.", "The remaining notes are on the crystal's structure and ground state.", "The magnetic order is undecided, since the lowest states are too close to rank with confidence."]}, "run_times": {"this_property": ["HSE06 single point with band energies, 2 runs (35 atoms, 15 k-points, bands at 8 k-points, spin-polarised): 18 to 19 min each on 16 vCPUs (AMD EPYC).", "PBEsol+U single point, 2 runs (35 atoms, 6 k-points, spin-polarised): 31 s to 4.0 min each on 4 vCPUs (AMD EPYC).", "PBEsol+U search for the lowest filling of the orbitals (35 atoms, 6 k-points, spin-polarised, light settings): 4.1 min on 4 vCPUs (AMD EPYC).", "r²SCAN+U single point with independent-particle optics, 2 runs (35 atoms, 80 k-points, spin-polarised): 2.8 min (1 k-point for the optics, 88 empty bands) and 23 min (150 empty bands) on 16 vCPUs.", "Together these used 17 vCPU-hours."]}}